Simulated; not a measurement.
{"formula": "NaTaO3", "space_group": "Pnma", "property": "relaxed structure and formation energy", "method": {"name": "r²SCAN", "program": "dft", "known_error": "On oxides and halides in our tests, it missed measured formation enthalpies by 0.07 eV per atom and volumes by 1% on average. Its competing phases and elements may have used one too. Put on one zero, their energies agreed within 0.13 meV per atom in nine of ten, but about one magnetic run in fifty ended in another state."}, "notes": ["A learned potential took the relaxation's first steps, and DFT finished it. No distortion of lower symmetry was looked for, except any that an order of spins or orbitals brings, so the crystal may be unstable against one.", "The values with spin–orbit coupling rest on a further run, with no atom moved. All the others leave it out.", "The hull is built from a list of measured and predicted phases of these elements, in the same method. Most of those were relaxed by a learned potential and then loosely by DFT, which in a few left the potential's cell as it was.", "In our tests the cohesive energies of 22 transition metals missed by 0.4 eV per atom on average, and a compound carries its elements' errors in proportion.", "A label such as O1 counts that element's sites, in the structure's order.", "The formation energy is relative to bcc Na, bcc Ta and O₂ molecules.", "In a wide-gap oxide of Ti, V, Nb, Ta, Mo or W, the gap in r²SCAN is typically 0 to 15% below the measured edge of absorption, by our tests.", "With spin–orbit coupling a gap in r²SCAN is usually too narrow, so it needn't be nearer the real one than the gap without."], "structure": {"cell": {"a": 5.522, "b": 7.77, "c": 5.455}, "sites": [["Na", "4c", 0.0258, 0.25, 0.5047], ["Ta", "4a", 0, 0, 0], ["O", "4c", -0.0139, 0.25, 0.0693], ["O", "8d", 0.2129, 0.5355, 0.2881]], "relaxed_in": "r²SCAN", "before_relaxation": {"source": "a measured one from the Crystallography Open Database", "space_group": "Pnma", "cell": {"a": 5.494, "b": 7.751, "c": 5.513}, "sites": [["Na", "4c", 0.02, 0.25, 0.5], ["Ta", "4a", 0, 0, 0], ["O", "4c", 0, 0.25, 0.054], ["O", "8d", 0.225, 0.527, 0.275]]}}, "values": {"formation_energy_eV_per_atom": -2.898, "energy_above_hull_meV_per_atom": 0, "cohesive_energy_eV_per_atom": 6.41, "band_gap_eV": 3.23, "gap_is_direct": true, "least_direct_gap_eV": 3.23, "density_g_per_cm3": 7.15, "volume_Å3_per_atom": 11.7, "magnetic_order": "none", "formation_energy_with_spin_orbit_eV_per_atom": -2.895, "band_gap_with_spin_orbit_eV": 3.12, "least_direct_gap_with_spin_orbit_eV": 3.12, "dimensions_of_bonding": 3, "is_polar": false, "nearest_neighbours_Å": {"Ta–O": 1.98, "Na–O": 2.39}, "neighbours": {"Na": "10 O at 2.39 to 3.09 Å [2 more O at 3.23 Å]", "Ta": "6 O at 1.98 Å [TaO₆ octahedron]", "O1": "2 Ta at 1.98 Å (158° apart) and 4 Na (2 at 2.39 to 2.57 and 2 at 3.01 to 3.09 Å)", "O2": "2 Ta at 1.98 Å (157° apart) and 3 Na (1 at 2.41, 1 at 2.69 and 1 at 2.72 Å)"}, "shortest_distances_of_other_pairs_Å": {"Na–Ta": 3.26, "Na–Na": 3.85, "Ta–Ta": 3.88}, "lowest_mixture_of_other_formulas": [{"formula": "Na2Ta4O11", "space_group": "R-3c", "share_of_atoms": 0.68, "formation_energy_eV_per_atom": -2.994, "structure_is_from": "the Materials Project"}, {"formula": "Na3TaO4", "space_group": "C2/m", "share_of_atoms": 0.32, "formation_energy_eV_per_atom": -2.521, "structure_is_by_analogy": true}], "energy_above_that_mixture_meV_per_atom": -56}, "measured": ["Measured at an unlisted temperature: a = 5.494 Å, b = 7.751 Å and c = 5.513 Å (Ahtee and Unonius, Acta Crystallographica A 33, 150, 1977; COD 2310716). The relaxed volume is 0.3% smaller. In the measured cell, the relaxed fractional coordinates put every atom within 0.12 Å of its measured place.", "The measured enthalpy of formation is −2.856 eV per atom, at 298 K, by oxide melt solution calorimetry, taken here to be of the form with space group Pnma (Sahu et al., Journal of Materials Chemistry C, 2015).", "The measured optical gap is 4 eV, at room temperature, from the onset of optical absorption, taken here to be of the form with space group Pnma (quoted by Berger and Neaton, Physical Review B, 2012).", "A measured enthalpy of formation is usually for about 298 K, and from the elements in their standard states. It includes zero-point motion and the heat that the compound and its elements take up from 0 K, which a calculated formation energy leaves out.", "Measured: band gap 4.0 eV (orthorhombic perovskite).", "Measured: band gap 4.0 eV (perovskite, powder, solid-state synthesis at 850 °C).", "Measured: band gap 4.1 eV (orthorhombic, direct).", "Measured: band gap 4.0 eV (perovskite, approximate).", "Measured: density 7.119 g/cm³ (perovskite type, X-ray cell volume).", "Measured: formation enthalpy -1378 kJ/mol (orthorhombic perovskite, powder, 298 K, oxide melt solution calorimetry with thermochemical cycle).", "Measured: formation enthalpy -1378 kJ/mol, or -2.856 eV/atom (orthorhombic perovskite, powder, 298 K, oxide melt solution calorimetry with thermochemical cycle).", "Measured: volume 11.74 Å³/atom (diffraction).", "Measured: volume 12.54 Å³/atom (diffraction)."], "notes_on_the_results": {"notes": ["Through its 10 O, Na shares faces with 2 Na and 4 Ta, edges with 4 Na and 4 Ta, and corners with 8 Na. Through its 6 O, Ta shares faces with 4 Na, edges with 4 Na, and corners with 6 Ta (Ta–O–Ta 157 to 158°).", "Another structure of this formula, one from the Materials Project in space group Cmcm, lies 3 meV per atom above the crystal, which counts as a tie, and has nearly the same volume.", "The relaxed crystal is itself among the listed phases, one from the Materials Project, and the Materials Project or the COD lists a sample in its space group.", "No moments survive from a start with parallel spins.", "The band gap is direct, at Γ."]}, "run_times": {"relaxation_and_ground_state": ["r²SCAN single point, 2 runs (20 atoms): 6 s (36 k-points, spin-polarised) and 10 s (180 k-points) on 16 vCPUs (Intel Xeon).", "r²SCAN single point (20 atoms, 24 k-points): 6 s on 4 vCPUs (Intel Xeon 6975P-C).", "r²SCAN relaxation (20 atoms, 36 k-points, 5 steps): 5 s on 16 vCPUs (AMD EPYC).", "r²SCAN single point with band energies, 3 runs (20 atoms, 36 k-points): from 6 s (bands at 10 k-points) to 22 s (bands at 70 k-points) on 4 vCPUs, summing to 38 s.", "r²SCAN+SOC single point with band energies (20 atoms, 24 k-points, bands at 14 k-points): 3 s on one H100 GPU.", "r²SCAN+SOC single point with band energies (20 atoms, 24 k-points, with a search for the band edges over many further k-points): 12 s on 16 vCPUs (AMD EPYC).", "Together these used 12 vCPU-minutes and 3 s of an H100."]}}